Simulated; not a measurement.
{"formula": "KVO2(SeO4)·H2O", "space_group": "P2_1/c", "property": "spin–orbit splittings at the band edges", "method": {"name": "r²SCAN with spin–orbit coupling", "program": "dft", "known_error": "In our tests on 11 semiconductors with no atom heavier than tellurium, r²SCAN's split-off energies were typically 5% under the measured ones (in Carrier and Wei, arXiv:cond-mat/0403409), while its gaps are usually too narrow, and its spin splittings have had only one test against measurement (Sakano et al., arXiv:1205.3005)."}, "notes": ["The bands, and so the gap, were made self-consistent with spin–orbit coupling, with no atom moved.", "The crystal has an inversion, which with time reversal keeps every level twofold, so no band's spins are split.", "Coordinates of k are in the reciprocal axes of the conventional cell.", "The remaining notes are on the crystal's structure and ground state.", "In a chromate or an alkali metal's vanadate, the gap in r²SCAN can be too wide, as four were by 15 to 23% in our tests."], "values": {"r²SCAN_gap_without_the_coupling_eV": 3.14, "r²SCAN_gap_with_the_coupling_eV": 3.14, "valence_top_at": "zone-boundary point k = (0.5, 0, −0.5)", "conduction_bottom_at": "Γ", "valence_spin_splitting_meV": 0, "valence_spin_splitting_coefficient_α_eV_Å": 0, "conduction_spin_splitting_meV": 0, "conduction_spin_splitting_coefficient_α_eV_Å": 0}, "structure": {"cell": {"a": 7.375, "b": 10.554, "c": 10.266, "beta": 131.83}, "sites": [["K", "4e", 0.1652, 0.0718, 0.2425], ["V", "4e", 0.4205, 0.0889, 0.7526], ["H", "4e", 0.0582, 0.618, 0.0279], ["H", "4e", 0.0501, 0.6657, 0.8791], ["Se", "4e", 0.3999, 0.6978, 0.3616], ["O", "4e", 0.0462, 0.1571, 0.587], ["O", "4e", 0.1885, 0.7024, 0.8002], ["O", "4e", 0.2587, 0.5588, 0.268], ["O", "4e", 0.3017, 0.5485, 0.582], ["O", "4e", 0.3705, 0.0374, 0.5825], ["O", "4e", 0.3807, 0.1866, 0.9259], ["O", "4e", 0.4816, 0.2319, 0.2273]], "relaxed_in": "r²SCAN", "starting_structure": "a calculated one from the Materials Project"}, "ground_state": {"method": "r²SCAN", "program": "dft", "energy_above_hull_meV_per_atom": 8, "magnetic_order": "none"}, "notes_on_the_results": {"notes": ["Without the coupling, neither edge is a threefold level that lies clear of the other bands, so no split-off energy is given."]}, "run_times": {"this_property": ["r²SCAN+SOC single point with band energies (48 atoms, 3×3×3 k-mesh, with a search for the band edges over many further k-points): 42 s on 16 vCPUs (AMD EPYC)."]}}